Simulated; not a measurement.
{"formula": "Cd3In2F8", "space_group": "C2/m", "property": "refractive index and optical absorption", "method": {"name": "r²SCAN+rVV10 by independent particles, moved to HSE06's gap, without excitons, local fields, phonons or spin–orbit coupling", "program": "dft", "known_error": "In our tests on 54 crystals with direct gaps over 1.2 eV, it missed the refractive index measured below the gap by 3% on average, while Abbe numbers were about a quarter too high, and absorption near the edge was often only half the measured."}, "notes": ["Local fields would lower the index and the absorption most for light polarised perpendicular to its layers. In our tests on four layered semiconductors, that index less the one within the layers was 0.2 to 0.6 too high, so a large birefringence may be half the real one, and a small one many times too small or of the wrong sign.", "The onsets share the error of HSE06's gap. In our tests on 31 oxides and halides of Zn, Cd, Ga, In, Ge, Sn or Sb, HSE06's gap was nearly always narrower than the measured one, by 0.55 eV on average.", "Coordinates of k are in the reciprocal axes of the conventional cell.", "The remaining notes are on the crystal's structure and ground state.", "The gap of a halide in r²SCAN+rVV10 is typically 25 to 35% too narrow, by our tests."], "values": {"refractive_index_at_long_wavelengths": 1.78, "electronic_permittivity": 3.16, "refractive_index_at_589_nm": 1.88, "refractive_index_at_589_nm_by_polarisation": {"at 41° from c": 1.86, "at 21° from a": 1.88, "along b": 1.89}, "birefringence_at_long_wavelengths": 0.032, "birefringence_at_589_nm": 0.037, "abbe_number": null, "onset_of_direct_absorption_at_1_per_μm_eV": 2.76, "onset_above_band_gap_eV": 0.26, "onset_of_direct_absorption_at_10_per_μm_eV": 3.41, "direct_absorption_at_589_nm_per_μm": 0, "efficiency_of_an_ideal_solar_cell_0.5_μm_thick_by_direct_absorption_percent": 6.8}, "structure": {"cell": {"a": 13.343, "b": 6.723, "c": 5.83, "beta": 109.74}, "sites": [["Cd", "2a", 0, 0, 0], ["Cd", "4h", 0, 0.2589, 0.5], ["In", "4i", 0.3026, 0, 0.8478], ["F", "4i", 0.0846, 0, 0.4002], ["F", "4i", 0.402, 0, 0.5778], ["F", "8j", 0.0871, 0.2522, 0.9007]], "relaxed_in": "r²SCAN+rVV10", "starting_structure": "a calculated one from the Alexandria database"}, "ground_state": {"method": "r²SCAN+rVV10", "program": "dft", "energy_above_hull_meV_per_atom": 127, "magnetic_order": "none"}, "notes_on_the_results": {"notes": ["Every transition is moved up by 0.62 eV, which makes the least direct gap 2.69 eV, as in HSE06. The band gap in HSE06 is 2.49 eV, and without phonons nothing is absorbed between the two.", "The transition across r²SCAN+rVV10's least direct gap, at the zone-boundary point k = (1, 0, 0), is forbidden or nearly so: its Kane energy 2|p|²/m is under 0.01 eV. The first transition at that point whose mean Kane energy is 1 eV or more lies 0.66 eV higher.", "Some polarisation reaches 1 per μm at 2.73 eV, and at 3.01 eV all of them do, a spread of 0.29 eV. The first polarisation lies at 9° from a and the last at 36° from c, 83° apart.", "Up to 10 eV, the mean ε₂, smoothed by 0.1 eV, has peaks of 4.0 at 4.2 eV and 2.1 at 7.4 eV.", "The mean index rises by 0.1047 from 656 to 486 nm, for an Abbe number of 8.4, which doesn't count, since the crystal absorbs at or near those wavelengths.", "Sunlight (AM1.5G) offers 6.3 mA/cm² above the band gap of 2.49 eV, of which a film 500 nm thick on a mirror, with no reflection at its front, absorbs 3.4 by direct transitions. With only the radiative loss of a perfect absorber with that gap, a film's efficiency would be 6.8%."]}, "run_times": {"this_property": ["HSE06 single point with band energies (13 atoms, 48 k-points, bands at 3 k-points): 18 s on 16 vCPUs (Intel Xeon).", "r²SCAN+rVV10 single point with independent-particle optics (13 atoms, 75 k-points, 120 bands, k·p interpolation between the k-points): 44 s on 4 vCPUs (Intel Xeon).", "r²SCAN+rVV10 single point with independent-particle optics (13 atoms, 75 k-points, 1 k-point for the optics, 21 empty bands): 26 s on 4 vCPUs (Intel Xeon).", "Together these used 9.5 vCPU-minutes."]}}